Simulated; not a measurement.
{"formula": "Ag4SeS", "space_group": "P4mm", "property": "infrared spectrum", "method": {"name": "r²SCAN, from the harmonic vibrations at Γ and the Born charges", "program": "dft", "known_error": "In our tests of r²SCAN on 200 measured infrared and Raman lines of 41 crystals, half of the frequencies were within 1.6% and nine in ten within 7%, soft ones worst, but no intensity was compared with a measurement."}, "notes": ["Only a few kinds of bond are examined in naming a mode's motion, so it may also stretch others.", "The lines are at their harmonic, transverse frequencies. Stability away from Γ wasn't calculated. Intensities are areas, averaged over directions and for a mole of the formula as it's written. A relative one has the largest as 100, and is null where symmetry forbids the line. Brackets give the direction of the field that is absorbed. Only the main shares of the kinetic energy are given.", "The remaining notes are on the crystal's structure and ground state.", "r²SCAN puts Cu's and Ag's filled d levels too high, so such a compound's gap is typically 0.6 to 1.1 eV too narrow, and can close."], "caution": "Some of these results are doubtful; see the notes after them.", "values": {"infrared_active_lines": 7, "strongest_line_cm-1": 274, "its_intensity_km_per_mol": 242, "total_intensity_km_per_mol": 401, "highest_polar_longitudinal_frequency_cm-1": 286, "lines": [{"frequency_cm-1": 15, "symmetry": "A2", "relative_intensity": null, "raman_active": false, "kinetic_energy": "Ag 100%"}, {"frequency_cm-1": 22, "symmetry": "B2", "relative_intensity": null, "raman_active": true, "kinetic_energy": "Ag 100%"}, {"frequency_cm-1": 25, "symmetry": "E (⊥ c)", "relative_intensity": 8, "raman_active": true, "kinetic_energy": "Ag 90%"}, {"frequency_cm-1": 98, "symmetry": "E (⊥ c)", "relative_intensity": 4, "raman_active": true, "kinetic_energy": "Ag 82%, Se 15%"}, {"frequency_cm-1": 106, "symmetry": "B1", "relative_intensity": null, "raman_active": true, "kinetic_energy": "Ag 100%"}, {"frequency_cm-1": 120, "symmetry": "A1 (∥ c)", "relative_intensity": 13, "raman_active": true, "kinetic_energy": "Ag 64%, Se 32%"}, {"frequency_cm-1": 145, "symmetry": "B2", "relative_intensity": null, "raman_active": true, "kinetic_energy": "Ag 100%"}, {"frequency_cm-1": 181, "symmetry": "E (⊥ c)", "relative_intensity": 5, "raman_active": true, "kinetic_energy": "Se 61%, Ag 23%, S 16%", "motion": "stretches Ag–Se"}, {"frequency_cm-1": 186, "symmetry": "A1 (∥ c)", "relative_intensity": 0, "raman_active": true, "kinetic_energy": "Se 50%, S 26%, Ag 24%", "motion": "stretches Ag–Se"}, {"frequency_cm-1": 274, "symmetry": "E (⊥ c)", "relative_intensity": 100, "raman_active": true, "kinetic_energy": "S 73%, Ag 25%", "motion": "stretches Ag–S"}, {"frequency_cm-1": 277, "symmetry": "A1 (∥ c)", "relative_intensity": 36, "raman_active": true, "kinetic_energy": "S 64%, Ag 32%", "motion": "stretches Ag–S"}]}, "structure": {"cell": {"a": 5.831, "c": 4.154}, "sites": [["Ag", "4d", 0.2517, 0.2517, 0], ["Se", "1a", 0, 0, 0.3566], ["S", "1b", 0.5, 0.5, 0.678]], "relaxed_in": "r²SCAN", "starting_structure": "a calculated one from the Open Quantum Materials Database"}, "ground_state": {"method": "r²SCAN", "program": "dft", "energy_above_hull_meV_per_atom": 16, "magnetic_order": "none"}, "notes_on_the_results": {"notes": ["By symmetry, the optical modes are B1 + 2B2, seen in Raman spectra alone; 3A1 + 4E, seen in both Raman and infrared spectra; and A2, seen in neither.", "The Born charges, as means over directions and each element's atoms, are 0.77 for Ag, −1.48 for Se and −1.61 for S. A line's dipole needn't follow from the mean Born charges, since their principal values run from 0.30 to 1.29 for Ag.", "The lowest vibration at Γ, at 15 cm⁻¹, is too near zero to tell whether the crystal would distort.", "The remaining notes are on the crystal's structure and ground state.", "The crystal's relaxation began in space group P1 with 6 atoms in the primitive cell, and ended within 0.03 Å of the higher symmetry of space group P4mm."]}, "run_times": {"this_property": ["r²SCAN DFPT Γ-point phonons, permittivity and Born charges with their ground state (6 atoms, 112 k-points, 10×10×10 k-mesh for the density and further k-points of its own for the field's response): 4.0 min on 16 vCPUs (Intel Xeon).", "r²SCAN DFPT Γ-point phonons with their ground state (6 atoms, 432 k-points): 4.3 min on 16 vCPUs (AMD EPYC).", "Together these used 2.2 vCPU-hours."]}}